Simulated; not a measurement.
{"formula": "Sr2ZnGaN", "space_group": "P2_1/m", "property": "magnetic ground state among collinear orders", "method": {"name": "r²SCAN", "program": "dft", "known_error": "On metals with no moment on V to Ni or in an f shell in our tests, it told rightly whether a magnet has a net moment or is an antiferromagnet in 4 of 7, gave moments to 7 of 18 that have no magnetic order, and made weak magnets' moments several times too large. Its competing phases and elements may have used any of our builds. Put on one zero, their energies agreed within 0.13 meV per atom in nine of ten, but about one magnetic run in fifty ended in another state."}, "notes": ["The moments are spins alone, and a site's is that within a sphere whose radius is about 0.4 of its atom's shortest bond."], "caution": "Some of these results are doubtful; see the notes after them.", "values": {"magnetic_order": "antiferromagnetic", "kind_of_order_is_decided_in_this_method": true, "net_moment_μB_per_formula_unit": 0.0, "site_moments_μB": {"Ga": [0.11, -0.11]}, "list_of_orders": [{"order": "the ground state's order", "energy_meV_per_magnetic_atom": -10.5}, {"order": "no moments", "energy_meV_per_magnetic_atom": 0}]}, "structure": {"cell": {"a": 7.441, "b": 3.857, "c": 8.884, "beta": 110.6}, "sites": [["Sr", "2e", 0.182, 0.25, 0.3753], ["Sr", "2e", 0.1906, 0.25, 0.971], ["Zn", "2e", 0.5523, 0.25, 0.7432], ["Ga", "2e", 0.6857, 0.25, 0.2911], ["N", "2e", 0.8278, 0.25, 0.8272]], "relaxed_in": "r²SCAN", "starting_structure": "a calculated one from the Alexandria database"}, "ground_state": {"method": "r²SCAN", "program": "dft", "energy_above_hull_meV_per_atom": 84}, "notes_on_the_results": {"notes": ["By their coarse meshes of k-points, the list's energies can be several meV off.", "Spins are opposed in all of the Ga–Ga pairs at 3.86 Å and in half at 5.21 Å. The spins form alternating (110) layers, 3.4 Å apart. Only some starts reach its moments, and DFT often gives such a metal moments that the real one lacks, so this one's may not be real.", "This is the lowest state found from seven collinear starts. The list's distances and energies, per Ga, are from rougher runs with fewer k-points, on the structure relaxed from parallel spins. With the two compared states relaxed and with the full k-points, this state lies 28 meV per Ga below the state without moments.", "In its magnetic order, a distortion strains the crystal by up to 0.4% and shifts atoms by up to 0.01 Å, which is averaged out in the structure that is given."]}}